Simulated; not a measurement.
{"formula": "Pr4O4Se3", "space_group": "Amm2", "property": "Raman spectrum", "method": {"name": "harmonic modes at Γ, from force constants, Born charges and Raman tensors by perturbation theory in r²SCAN, with Placzek's formula for a powder's areas at 532 nm and 300 K, off resonance", "program": "Our DFT code, with our own scripts for the modes, their symmetries and their areas", "known_error": "In our tests on 40 insulators, half of 110 measured Raman lines were met within 1.4%, and nine in ten within 7%; the line of largest area was the one that is measured strongest in 8 of 10 crystals (whose spectra we took from memory), and no efficiency was set against a measured one."}, "notes": ["Strongest means of largest area. Widths aren't calculated, and a narrow line may stand taller.", "Only a few kinds of bond are examined in naming a mode's motion, so it may also stretch others.", "Our tests of these vibrations against measurement had no crystal with a partly filled 4f shell in the core.", "Stability away from Γ wasn't calculated.", "The remaining notes are on the crystal's structure and ground state.", "Pr is calculated as trivalent, with its 4f electrons held in the core, so their moment and levels are left out. Its PAW file is pslibrary's, regenerated with an added f projector that was set by agreement with VASP.", "Pr's filled 4f level can really lie above the anions' bands, and narrow the gap greatly.", "The gap in r²SCAN is typically 20 to 30% too narrow, by our tests."], "caution": "Some of these results are doubtful; see the notes after them.", "structure": {"cell": {"a": 8.551, "b": 4.058, "c": 13.087}, "sites": [["Pr", "2a", 0, 0, 0], ["Pr", "2b", 0.5, 0, 0.0171], ["Pr", "4c", 0.2366, 0, 0.6838], ["O", "2a", 0, 0, 0.5878], ["O", "2b", 0.5, 0, 0.6154], ["O", "4c", 0.2438, 0, 0.0878], ["Se", "2a", 0, 0, 0.3116], ["Se", "4c", 0.3549, 0, 0.3556]], "relaxed_in": "r²SCAN", "starting_structure": "a measured one from the Crystallography Open Database"}, "values": {"lines_allowed_by_symmetry": 30, "strongest_line_cm-1": 212, "strongest_line_percent_of_area": 76, "strongest_line_efficiency_1e-9_per_cm_per_sr": 160000, "total_efficiency_1e-9_per_cm_per_sr": 210000, "lines": [{"frequency_cm-1": 47, "symmetry": "B1", "area_percent_of_strongest": null, "kinetic_energy_and_motion": "Se 70%, Pr 26%"}, {"frequency_cm-1": 73, "symmetry": "B2", "area_percent_of_strongest": "<1", "kinetic_energy_and_motion": "Se 80%, Pr 19%"}, {"frequency_cm-1": 91, "symmetry": "A1", "area_percent_of_strongest": 22, "kinetic_energy_and_motion": "Pr 64%, Se 30%"}, {"frequency_cm-1": 93, "symmetry": "B1", "area_percent_of_strongest": "<1", "kinetic_energy_and_motion": "Pr 77%, Se 19%"}, {"frequency_cm-1": 98, "symmetry": "A2", "area_percent_of_strongest": "<1", "kinetic_energy_and_motion": "Pr 74%, Se 24%"}, {"frequency_cm-1": 100, "symmetry": "B2", "area_percent_of_strongest": "<1", "kinetic_energy_and_motion": "Se 60%, Pr 38%"}, {"frequency_cm-1": 115, "symmetry": "B1", "area_percent_of_strongest": "<1", "kinetic_energy_and_motion": "Se 83%, Pr 17%"}, {"frequency_cm-1": 119, "symmetry": "B2", "area_percent_of_strongest": 1, "kinetic_energy_and_motion": "Pr 67%, Se 32%"}, {"frequency_cm-1": 126, "symmetry": "A1", "area_percent_of_strongest": 3, "kinetic_energy_and_motion": "Se 69%, Pr 31%"}, {"frequency_cm-1": 129, "symmetry": "B2", "area_percent_of_strongest": "<1", "kinetic_energy_and_motion": "Pr 99%"}, {"frequency_cm-1": 132, "symmetry": "B1", "area_percent_of_strongest": "<1", "kinetic_energy_and_motion": "Pr 88%"}, {"frequency_cm-1": 136, "symmetry": "A1", "area_percent_of_strongest": 2, "kinetic_energy_and_motion": "Se 69%, Pr 30%"}, {"frequency_cm-1": 136, "symmetry": "A2", "area_percent_of_strongest": "<1", "kinetic_energy_and_motion": "Se 76%, Pr 24%"}, {"frequency_cm-1": 148, "symmetry": "B1", "area_percent_of_strongest": "<1", "kinetic_energy_and_motion": "Se 79%, Pr 21%"}, {"frequency_cm-1": 188, "symmetry": "A1", "area_percent_of_strongest": 1, "kinetic_energy_and_motion": "Pr 96%"}, {"frequency_cm-1": 190, "symmetry": "B1", "area_percent_of_strongest": "<1", "kinetic_energy_and_motion": "Pr 90%"}, {"frequency_cm-1": 195, "symmetry": "A1", "area_percent_of_strongest": "<1", "kinetic_energy_and_motion": "Pr 99%"}, {"frequency_cm-1": 212, "symmetry": "A1", "area_percent_of_strongest": 100, "kinetic_energy_and_motion": "Se 98%; stretches Se–Se"}, {"frequency_cm-1": 319, "symmetry": "B1", "area_percent_of_strongest": "<1", "kinetic_energy_and_motion": "O 91%; stretches Pr–O"}, {"frequency_cm-1": 329, "symmetry": "A1", "area_percent_of_strongest": "<1", "kinetic_energy_and_motion": "O 98%; stretches Pr–O"}, {"frequency_cm-1": 331, "symmetry": "B2", "area_percent_of_strongest": "<1", "kinetic_energy_and_motion": "O 92%; stretches Pr–O"}, {"frequency_cm-1": 346, "symmetry": "B1", "area_percent_of_strongest": "<1", "kinetic_energy_and_motion": "O 95%; stretches Pr–O"}, {"frequency_cm-1": 350, "symmetry": "A1", "area_percent_of_strongest": "<1", "kinetic_energy_and_motion": "O 98%; stretches Pr–O"}, {"frequency_cm-1": 388, "symmetry": "A2", "area_percent_of_strongest": "<1", "kinetic_energy_and_motion": "O 98%; stretches Pr–O"}, {"frequency_cm-1": 394, "symmetry": "B2", "area_percent_of_strongest": "<1", "kinetic_energy_and_motion": "O 98%; stretches Pr–O"}, {"frequency_cm-1": 431, "symmetry": "A1", "area_percent_of_strongest": "<1", "kinetic_energy_and_motion": "O 93%; stretches Pr–O"}, {"frequency_cm-1": 450, "symmetry": "B1", "area_percent_of_strongest": "<1", "kinetic_energy_and_motion": "O 99%; stretches Pr–O"}, {"frequency_cm-1": 467, "symmetry": "B2", "area_percent_of_strongest": "<1", "kinetic_energy_and_motion": "O 98%; stretches Pr–O"}, {"frequency_cm-1": 469, "symmetry": "B1", "area_percent_of_strongest": "<1", "kinetic_energy_and_motion": "O 97%; stretches Pr–O"}, {"frequency_cm-1": 499, "symmetry": "A1", "area_percent_of_strongest": "<1", "kinetic_energy_and_motion": "O 97%; stretches Pr–O"}], "optical_modes_by_where_symmetry_allows_them": {"Raman": "3A2", "Raman and infrared": "10A1 + 10B1 + 7B2"}, "mean_electronic_permittivity": 7.17}, "ground_state": {"method": "r²SCAN", "program": "our DFT code", "energy_above_hull_meV_per_atom": 0, "magnetic_order_without_4f_moments": "none"}, "notes_on_the_results": {"notes": ["Its lines under 50 cm⁻¹ aren't counted among the strongest, in the shares or in the efficiencies. They lie close to the laser's own line, and their areas go nearly as the inverse square of an unsure frequency. As calculated, and in percent of the strongest line above 50 cm⁻¹, the area is under 1 at 47 cm⁻¹.", "In the vibration at 212 cm⁻¹, with the largest move of an atom taken as 0.1 Å, the first-order changes of length include +0.20 Å for Se–Se (2.48 Å long) and −0.05 to +0.06 Å for Pr–Se (3.18 to 3.32 Å long, and changing most at 3.18).", "For the three strongest lines above 50 cm⁻¹, the sites with at least 15% of the kinetic energy are: Se2 (98%) in the A1 line at 212 cm⁻¹; Pr2 (27%), Pr1 (22%), Se1 (20%) and Pr3 (15%) in the A1 line at 91 cm⁻¹; Se2 (68%) and Pr3 (20%) in the A1 line at 126 cm⁻¹. An element's sites are numbered in the structure's order.", "With a least direct gap of only 1.77 eV in r²SCAN, the Raman strengths are rough, and in our test a gap of 1.2 eV gave ZnO the wrong strongest line. They grow fast as a gap narrows, so any error in the gap shows in them, and a laser of 2.33 eV that is near the real gap, or above it, gives other strengths, by resonance.", "Polar modes are given at their transverse frequencies, with only the Raman area that is scattered within about 15 cm⁻¹ of those. Their longitudinal and oblique waves scatter at other frequencies, up to 519 cm⁻¹, and are left out of the lines, the total and the shares."]}, "run_times": {"this_property": ["Our DFT code, r²SCAN DFPT Γ-point phonons, permittivity and Born charges with their ground state (11 atoms, 80 k-points, 2,080-point k-mesh for the field's response in a reduced basis, 7,056-point k-mesh for the sum of the electric susceptibility): 14 min on 16 vCPUs (AMD EPYC).", "Our DFT code, r²SCAN DFPT Raman tensors and χ⁽²⁾ with their ground state, 2 runs (11 atoms): 89 min (108 k-points, 2,048-point non-uniform k-mesh for the field's response in a reduced basis) and 2.0 h (96 k-points, 720-point non-uniform k-mesh for the field's response in a reduced basis) on 16 vCPUs (Intel Xeon).", "Together these used 60 vCPU-hours."]}}